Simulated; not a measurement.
{"formula": "Cs10AlO5", "space_group": "Pnnm", "property": "electric field gradients and quadrupole couplings", "method": {"name": "r²SCAN+rVV10", "program": "dft", "known_error": "In our tests on 74 crystals, 83 quadrupole couplings of various elements lay typically 10% from the measured ones, and within 25% four times in five, though small ones can be far off."}, "notes": ["The gradients are for atoms at rest. Vzz is the tensor's principal value of largest size. A coupling is the size of eQVzz/h, for the isotope's tabulated quadrupole moment Q (Stone, IAEA, INDC(NDS)-0833, 2021). A site's number counts its element's sites in the structure's order."], "caution": "Some of these results are doubtful; see the notes after them.", "values": {"sites": {"Cs1": {"Vzz_1e21_V_per_m2": 7.44, "asymmetry": 0.36, "isotope": "133Cs", "quadrupole_coupling_size_MHz": 0.617, "highest_NQR_line_MHz": 0.13}, "Cs2": {"Vzz_1e21_V_per_m2": -16.9, "asymmetry": 0.09, "isotope": "133Cs", "quadrupole_coupling_size_MHz": 1.4, "highest_NQR_line_MHz": 0.299}, "Cs3": {"Vzz_1e21_V_per_m2": 16.6, "asymmetry": 0.28, "isotope": "133Cs", "quadrupole_coupling_size_MHz": 1.38, "highest_NQR_line_MHz": 0.293}, "Cs4": {"Vzz_1e21_V_per_m2": -9.49, "asymmetry": 0.75, "isotope": "133Cs", "quadrupole_coupling_size_MHz": 0.787, "highest_NQR_line_MHz": 0.159}, "Cs5": {"Vzz_1e21_V_per_m2": 5.38, "asymmetry": 0.59, "isotope": "133Cs", "quadrupole_coupling_size_MHz": 0.446, "highest_NQR_line_MHz": 0.092}, "Cs6": {"Vzz_1e21_V_per_m2": -16.7, "asymmetry": 0.19, "isotope": "133Cs", "quadrupole_coupling_size_MHz": 1.38, "highest_NQR_line_MHz": 0.295}, "Cs7": {"Vzz_1e21_V_per_m2": 13.6, "asymmetry": 0.79, "isotope": "133Cs", "quadrupole_coupling_size_MHz": 1.13, "highest_NQR_line_MHz": 0.225}, "Cs8": {"Vzz_1e21_V_per_m2": -17.4, "asymmetry": 0.53, "isotope": "133Cs", "quadrupole_coupling_size_MHz": 1.44, "highest_NQR_line_MHz": 0.3}, "Al": {"Vzz_1e21_V_per_m2": 0.27, "asymmetry": 0.96, "Vzz_axis": "at 75° to its shortest bond (to O)", "isotope": "27Al", "quadrupole_coupling_size_MHz": 0.947, "highest_NQR_line_MHz": 0.252}, "O1": {"Vzz_1e21_V_per_m2": 0.93, "asymmetry": 0.78, "isotope": "17O", "quadrupole_coupling_size_MHz": 0.578, "highest_NQR_line_MHz": 0.159}, "O2": {"Vzz_1e21_V_per_m2": -1.24, "asymmetry": 0.2, "isotope": "17O", "quadrupole_coupling_size_MHz": 0.77, "highest_NQR_line_MHz": 0.229}, "O3": {"Vzz_1e21_V_per_m2": -0.86, "asymmetry": 0.22, "isotope": "17O", "quadrupole_coupling_size_MHz": 0.534, "highest_NQR_line_MHz": 0.159}}}, "structure": {"cell": {"a": 11.123, "b": 23.723, "c": 12.079}, "sites": [["Cs", "4g", 0.0755, 0.0672, 0], ["Cs", "4g", 0.1389, 0.321, 0], ["Cs", "4g", 0.2673, 0.9252, 0], ["Cs", "4g", 0.3619, 0.4602, 0], ["Cs", "4g", 0.3651, 0.6303, 0], ["Cs", "4g", 0.4426, 0.2248, 0], ["Cs", "8h", 0.088, 0.8562, 0.2627], ["Cs", "8h", 0.2027, 0.5404, 0.2462], ["Al", "4e", 0, 0, 0.246], ["O", "4g", 0.3814, 0.3326, 0], ["O", "8h", 0.0653, 0.0534, 0.3311], ["O", "8h", 0.1155, 0.9706, 0.1595]], "relaxed_in": "r²SCAN+rVV10", "starting_structure": "a calculated one from the Materials Cloud three-dimensional crystals database, as copied in the data set Massive Atomic Diversity"}, "ground_state": {"method": "r²SCAN+rVV10", "program": "dft", "energy_above_hull_meV_per_atom": 0, "magnetic_order": "none"}, "notes_on_the_results": {"notes": ["By Löwdin's projections, Al's p orbital along the axis of Vzz holds 0.45 electrons, and the two across it 0.45 each on average. These counts move charge from anions to cations, so they compare only between sites with like neighbours, and to about 0.03 electron. In our tests an imbalance of under 0.2 electron followed the gradient poorly.", "At Cs1, Cs2, Cs3, Cs4, Cs5, Cs6, Cs7, Cs8, O1, O2 and O3, a coarser mesh of k-points may change the gradient by up to a quarter, or by 0.04 × 10²¹ V/m² where it is small.", "Where the asymmetry is near 1, Vzz's sign and axis say little."]}, "run_times": {"this_property": ["r²SCAN+rVV10 single point with electric field gradients, 2 runs (64 atoms): 3.5 min (48 k-points) and 4.4 min (18 k-points) on 16 vCPUs (Intel Xeon).", "r²SCAN+rVV10 single point (64 atoms, 36 k-points): 3.4 min on 16 vCPUs (AMD EPYC).", "Together these used 3.0 vCPU-hours."]}}